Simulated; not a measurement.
{"formula": "Sr4Mg3Al5", "space_group": "P6_3/mmc", "property": "relaxed structure and formation energy", "method": {"name": "r²SCAN", "program": "dft", "known_error": "On alloys and other crystals with few anions or none in our tests, it missed measured formation enthalpies by 0.05 eV per atom and volumes by 1.5% on average. Its competing phases and elements may have used any of our builds. Put on one zero, their energies agreed within 0.13 meV per atom in nine of ten, but about one magnetic run in fifty ended in another state."}, "notes": ["A learned potential took the relaxation's first steps, and DFT finished it. No distortion of lower symmetry was looked for, except any that an order of spins or orbitals brings, so the crystal may be unstable against one.", "The hull is built from a list of measured and predicted phases of these elements, in the same method. Most of those were relaxed by a learned potential and then loosely by DFT, which in a few left the potential's cell as it was.", "The states at the Fermi level are averaged over about 0.1 eV.", "A label such as Sr1 counts that element's sites, in the structure's order.", "The formation energy is relative to fcc Sr (ferromagnetic in r²SCAN, unlike the real metal; the moments lower that metal by about 8 meV per Sr atom), hcp Mg and fcc Al.", "Our list of phases has no other structure of this formula, so none was compared.", "The relaxed crystal is itself among the listed phases, one from the Materials Project."], "structure": {"cell": {"a": 6.054, "c": 19.863}, "sites": [["Sr", "4e", 0, 0, 0.1021], ["Sr", "4f", "1/3", "2/3", 0.1615], ["Mg", "6g", 0.5, 0, 0], ["Al", "4f", "1/3", "2/3", 0.6419], ["Al", "6h", 0.8356, 0.6712, 0.25]], "relaxed_in": "r²SCAN", "before_relaxation": {"source": "a calculated one from the Materials Project", "space_group": "P6_3/mmc", "cell": {"a": 6.045, "c": 19.955}, "sites": [["Sr", "4e", 0, 0, 0.1027], ["Sr", "4f", "1/3", "2/3", 0.1611], ["Mg", "6g", 0.5, 0, 0], ["Al", "4f", "1/3", "2/3", 0.6399], ["Al", "6h", 0.8348, 0.6696, 0.25]]}}, "values": {"formation_energy_eV_per_atom": -0.215, "energy_above_hull_meV_per_atom": 14, "cohesive_energy_eV_per_atom": 2.74, "band_gap_eV": 0.0, "states_at_fermi_level_per_eV_per_atom": 0.42, "unenhanced_sommerfeld_coefficient_mJ_per_K2_per_mol_of_atoms": 1.0, "density_g_per_cm3": 2.94, "volume_Å3_per_atom": 26.27, "magnetic_order": "none", "dimensions_of_bonding": 3, "is_polar": false, "nearest_neighbours_Å": {"Al–Al": 2.78, "Mg–Mg": 3.03, "Sr–Al": 3.41}, "neighbours": {"Sr1": "6 Al (3 at 3.41 and 3 at 3.58 Å), 6 Mg at 3.64 Å and 4 Sr (3 at 3.69 and 1 at 4.06 Å)", "Sr2": "9 Al (6 at 3.50 and 3 at 3.52 Å), 4 Sr (1 at 3.52 and 3 at 3.69 Å) and 3 Mg at 3.65 Å", "Mg": "4 Mg at 3.03 Å, 2 Al at 3.32 Å and 6 Sr (4 at 3.64 and 2 at 3.65 Å) [icosahedron]", "Al1": "3 Al at 2.78 Å, 3 Mg at 3.32 Å and 6 Sr (3 at 3.52 and 3 at 3.58 Å) [icosahedron]", "Al2": "6 Al (2 at 2.78, 2 at 2.99 and 2 at 3.07 Å) and 6 Sr (2 at 3.41 and 4 at 3.50 Å) [icosahedron]"}, "lowest_mixture_of_other_formulas": [{"formula": "SrAl2", "space_group": "Imma", "share_of_atoms": 0.625, "formation_energy_eV_per_atom": -0.3, "structure_is_from": "the Materials Project"}, {"formula": "SrMg2", "space_group": "P6_3/mmc", "share_of_atoms": 0.375, "formation_energy_eV_per_atom": -0.111, "structure_is_from": "the Materials Project"}], "energy_above_that_mixture_meV_per_atom": 14}, "notes_on_the_results": {"notes": ["No moments survive from a start with parallel spins."]}, "run_times": {"relaxation_and_ground_state": ["The learned potential PET-MAD, first guess at the structure, which DFT may not use (24 atoms): 9 s on 4 vCPUs (Intel Xeon).", "r²SCAN single point, 2 runs (24 atoms): 17 s (72 k-points, light settings) and 43 s (32 k-points, spin-polarised) on 4 vCPUs (AMD EPYC).", "r²SCAN single point, 2 runs (24 atoms): 11 s (192 k-points) and 11 s (72 k-points, spin-polarised, light settings) on 16 vCPUs (AMD EPYC).", "r²SCAN relaxation, 2 runs (24 atoms): 13 s (72 k-points, 5 steps) and 13 s (192 k-points, 4 steps) on 16 vCPUs (AMD EPYC).", "r²SCAN single point with band energies (24 atoms, 98 k-points, bands at 63 k-points): 18 s on 16 vCPUs (AMD EPYC).", "Together these used 22 vCPU-minutes."]}}